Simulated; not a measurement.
{"formula": "Co2Ni9Pd", "space_group": "P4/mmm", "property": "orbital make-up of the electronic states", "method": {"name": "r²SCAN, with Löwdin's projections of the states", "program": "our DFT code", "known_error": "In our tests on 61 crystals, our DFT code and VASP agreed within 0.05 eV on a centre and 1 point on a share nine times in ten, but another choice of orbitals often changes a share by 10 to 60% of itself, and typically moves a centre by 0.1 eV, or by 0.3 for an early metal's d and 0.7 for a metal's p."}, "notes": ["Our DFT code projects the states on free atoms' orbitals, made orthogonal by Löwdin's method, and our own script averages over energy, so counts and shares are approximate.", "A shell's centre is the mean energy of the middle 80% of its filled states, over all its element's atoms, and its marks are the means around their 10% and 90% points. Its count includes its share of the bonds, so a formally empty shell has one too.", "Energies are from the Fermi level, and states are counted down to −12 eV. A shell may have gaps between its marks, so its centre is a mean and needn't be a level. Weight in a distant band can pull a mark far out, and the centre too.", "Densities of states are of both spins, and are converged to about 5%, except beside narrow peaks and in dips. Those at the Fermi level are averaged over about 0.1 eV, so beside a steep edge they take in its tail.", "The rest of the states lies in shells that aren't named, such as most elements' outer s, or in no orbital, as between the atoms. Most metals' empty p shells aren't projected on, so their neighbours' counts and shares take in part of that weight.", "The remaining notes are on the crystal's structure and ground state.", "r²SCAN puts the magnetic metals Cr, Fe and Co too low in energy beside many of their compounds, so one that has been made can seem unstable, most of all where that element is among its competing phases.", "r²SCAN can give a metal moments that are too large, or that the real one lacks, and can choose the wrong order."], "values": {"filled_shells": {"Co 3d": {"electrons_per_atom": 7.7, "centre_eV": -3.21, "lower_mark_eV": -5.1, "upper_mark_eV": -1.0}, "Ni 3d": {"electrons_per_atom": 8.8, "centre_eV": -2.39, "lower_mark_eV": -4.4, "upper_mark_eV": -0.9}, "Pd 4d": {"electrons_per_atom": 9.3, "centre_eV": -3.71, "lower_mark_eV": -5.5, "upper_mark_eV": -1.1}}, "states_at_the_fermi_level_per_eV_per_atom": 1.08, "mean_states_per_eV_per_atom_in_ranges_from_the_fermi_level": {"−1.5 to 0 eV": 1.5, "−0.3 to 0 eV": 0.84, "0 to 0.3 eV": 1.37, "0 to 1.5 eV": 0.79}, "shares_at_the_fermi_level_percent": {"Ni 3d": 70, "Co 3d": 18, "Pd 4d": 3, "the rest": 9}, "states_at_the_fermi_level_per_eV_per_atom_of_its_element": {"Co 3d": 1.17, "Ni 3d": 1.01, "Pd 4d": 0.42}}, "structure": {"cell": {"a": 3.562, "c": 10.398}, "sites": [["Co", "2g", 0, 0, 0.3362], ["Ni", "1c", 0.5, 0.5, 0], ["Ni", "2e", 0, 0.5, 0.5], ["Ni", "2h", 0.5, 0.5, 0.3377], ["Ni", "4i", 0, 0.5, 0.1777], ["Pd", "1a", 0, 0, 0]], "relaxed_in": "r²SCAN", "starting_structure": "a calculated one from the Alexandria database"}, "ground_state": {"method": "r²SCAN", "program": "our DFT code", "energy_above_hull_meV_per_atom": 29, "magnetic_order": "ferromagnetic"}, "notes_on_the_results": {"notes": ["Within 1.5 eV of the Fermi level the density of states, per eV and atom and averaged over about 0.1 eV, is highest (2.79) at −1.40 eV. Within 1.5 eV of the Fermi level it is lowest (0.29) at the upper end of that range."]}, "run_times": {"this_property": ["Our DFT code, r²SCAN single point with density of states (12 atoms, 400 k-points, 2,268-point k-mesh for the density of states, spin-polarised): 87 s on 16 vCPUs (Intel Xeon)."]}}